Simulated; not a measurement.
{"formula": "KAuF4", "space_group": "I4/mcm", "property": "Seebeck coefficient against doping and temperature", "of": {"carriers": "holes"}, "method": {"name": "Boltzmann equation at a constant relaxation time, on r²SCAN's bands with spin–orbit coupling", "program": "The DFT code and BoltzTraP2 26.3.1", "known_error": "In our only tests with gaps over 1 eV in r²SCAN, on three oxides and TiCoSb, whose gaps reach 2.2 eV, it fell short of all 14 measured coefficients, typically by a third."}, "notes": ["BoltzTraP2 interpolated the bands from 46 k-points that symmetry leaves distinct, and misses further points near the edges by about 1 meV.", "Each mass is that of one parabolic band with as many holes and the same conductivity or Seebeck coefficient.", "The values without an axis are for grains of all orientations side by side.", "While one sign of carrier conducts, the coefficient depends on how the relaxation time changes with energy, and not on its length. The second set of values has scattering in proportion to the density of states, which in doped crystals missed measurements by more, nearly always falling short, and sometimes had the wrong sign.", "Doping only moves the Fermi level in the static crystal's bands, which is crude at 10²¹ per cm³. Phonon drag and polarons are left out, and whether the crystal can be so doped or so heated isn't calculated.", "The remaining notes are on the crystal's structure and ground state.", "In our tests on compounds of Rh, Ir, Pd, Pt or Au with oxygen or a halogen, the gap in r²SCAN was typically 30 to 50% narrower than HSE06's, which may itself be too wide.", "With spin–orbit coupling a gap in r²SCAN is usually too narrow, so it needn't be nearer the real one than the gap without."], "caution": "Some of these results are doubtful; see the notes after them.", "values": {"net_doping_per_cm3": [1e+18, 1e+19, 1e+20, 1e+21], "seebeck_coefficient_microvolt_per_K": {"300 K": [813, 614, 416, 220], "600 K": [842, 644, 445, 244], "900 K": [849, 651, 452, 250]}, "seebeck_coefficient_with_scattering_by_density_of_states_microvolt_per_K": {"300 K": [767, 569, 372, 190], "600 K": [830, 631, 433, 234], "900 K": [843, 644, 446, 245]}, "seebeck_coefficient_by_axis_microvolt_per_K": {"a": {"300 K": [823, 625, 427, 230], "600 K": [848, 650, 451, 249], "900 K": [852, 654, 455, 253]}, "c": {"300 K": [772, 574, 375, 177], "600 K": [813, 615, 416, 215], "900 K": [829, 631, 432, 231]}}, "conductivity_over_relaxation_time_1e18_per_ohm_m_s": {"300 K": [0.0032, 0.032, 0.32, 3.0], "600 K": [0.0021, 0.021, 0.21, 2.0], "900 K": [0.0015, 0.015, 0.15, 1.5]}, "conductivity_over_relaxation_time_by_axis_1e18_per_ohm_m_s": {"a": {"300 K": [0.0038, 0.038, 0.38, 3.6], "600 K": [0.0027, 0.027, 0.27, 2.6], "900 K": [0.002, 0.02, 0.2, 1.9]}, "c": {"300 K": [0.002, 0.02, 0.2, 1.7], "600 K": [0.001, 0.01, 0.099, 0.91], "900 K": [0.00064, 0.0064, 0.064, 0.6]}}, "fermi_level_below_the_valence_band_top_eV": {"300 K": [-0.19, -0.13, -0.07, 0.0], "600 K": [-0.43, -0.31, -0.19, -0.06], "900 K": [-0.68, -0.5, -0.32, -0.13]}, "conductivity_mass_in_electron_masses": {"300 K": [8.8, 8.8, 8.9, 9.4], "600 K": [13, 13, 13, 14], "900 K": [18, 18, 18, 19]}, "seebeck_mass_in_electron_masses": {"300 K": [12, 12, 12, 11], "600 K": [7.5, 7.5, 7.4, 7.0], "900 K": [5.2, 5.2, 5.2, 4.9]}, "highest_power_factor_over_relaxation_time_1e10_W_per_m_K2_s": {"300 K": 14, "600 K": 12, "900 K": 9.1}, "doping_at_that_power_factor_per_cm3": {"300 K": 1e+21, "600 K": 1e+21, "900 K": 1e+21}, "seebeck_coefficient_at_that_power_factor_microvolt_per_K": {"300 K": 220, "600 K": 244, "900 K": 250}, "gap_of_these_bands_eV": 2.82}, "structure": {"cell": {"a": 5.983, "c": 11.408}, "sites": [["K", "4a", 0, 0, 0.25], ["Au", "4d", 0, 0.5, 0], ["F", "16l", 0.1631, 0.6631, 0.1187]], "relaxed_in": "r²SCAN", "starting_structure": "a measured one from the Crystallography Open Database"}, "ground_state": {"method": "r²SCAN", "program": "dft", "energy_above_hull_meV_per_atom": 0, "magnetic_order": "none"}, "notes_on_the_results": {"notes": ["The holes are so heavy that they may hop rather than move in bands, which the calculation assumes.", "The bands have a gap of 2.82 eV, against a gap of 2.94 eV without spin–orbit coupling.", "Within 0.3 eV of their top, the valence bands have maxima at the zone-boundary point k = (0.5, 0.5, 0) (2 valleys), at the zone-boundary point k = (0, 0, 1) (one valley), at Γ (one valley, 0.01 eV lower) and at a point near k = (0, 0, 0.5) (2 valleys, 0.05 eV lower). Here k is in the reciprocal axes of the conventional cell. Valleys with a barrier of under 15 meV between them count as one.", "The highest power factor is sought among the dopings of 10¹⁷ to 10²¹ per cm³ that give the coefficient the carriers' own sign, and leave the Fermi level within 0.5 eV of the gap. At 300, 600 and 900 K it is still rising at one of those limits."]}, "run_times": {"this_property": ["r²SCAN+SOC single point with band energies, 2 runs (12 atoms, 75 k-points): 12 s (bands at 27 k-points) and 13 s (bands at 47 k-points) on 16 vCPUs (AMD EPYC).", "BoltzTraP2, band interpolation and Boltzmann transport (12 atoms, 8 bands, 46 irreducible k-points): 5 s on 4 vCPUs (Intel Xeon).", "BoltzTraP2, band interpolation and search for valleys (12 atoms, 8 bands, 46 irreducible k-points): 2 s on 4 vCPUs (Intel Xeon).", "Together these used 7.1 vCPU-minutes."]}}